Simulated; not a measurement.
{"formula": "Mn6SiB2", "space_group": "Immm", "property": "Bader charges", "method": {"name": "r²SCAN, with Bader's analysis of the density", "program": "our DFT code", "known_error": "In our tests on over 100 crystals, our DFT code's and VASP's mean charges of an element differed by 0.01 e in the median, and by about 0.3 e at most, in perchlorates, where our DFT code's match a calculation with all the electrons."}, "notes": ["Sites are numbered by element in the order of the structure's list, and are given only where an element's atoms differ by 0.05 e or more.", "A Bader charge is not an oxidation state: in a salt it's usually smaller, and in an alloy it also counts how the atoms share the space.", "Our own script averages the atoms' charges, and gives any maximum of the density on a bond between two like atoms of a non-metal or metalloid to those atoms.", "Electrons between the atoms, as in an electride, count as an atom's unless the density has a maximum there.", "The remaining notes are on the crystal's structure and ground state.", "r²SCAN can give a metal moments that are too large, or that the real one lacks, and can choose the wrong order."], "values": {"mean_charges_e": {"Mn": 0.39, "Si": -0.6, "B": -0.87}, "charges_of_unlike_sites_e": {"Mn1": 0.4, "Mn2": 0.28, "Mn3": 0.49, "Si1": -0.51, "Si2": -0.69, "B1": -0.82, "B2": -0.92}, "mean_basin_volumes_Å3": {"Mn": 10.5, "Si": 13.9, "B": 8.6}}, "structure": {"cell": {"a": 6.868, "b": 7.134, "c": 7.691}, "sites": [["Mn", "8l", 0, 0.2061, 0.2436], ["Mn", "8m", 0.3035, 0, 0.3215], ["Mn", "8n", 0.2866, 0.1946, 0], ["Si", "2a", 0, 0, 0], ["Si", "2c", 0.5, 0.5, 0], ["B", "4g", 0, 0.3728, 0], ["B", "4j", 0.5, 0, 0.1172]], "relaxed_in": "r²SCAN", "starting_structure": "a calculated one from the Alexandria database"}, "ground_state": {"method": "r²SCAN", "program": "our DFT code", "energy_above_hull_meV_per_atom": 85, "magnetic_order": "antiferromagnetic"}, "run_times": {"this_property": ["Our DFT code, r²SCAN single point with Bader charges (36 atoms, 250 k-points, spin-polarised): 2.4 min on 16 vCPUs (AMD EPYC)."]}}